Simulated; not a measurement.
{"formula": "Ba5In4Te4S7", "space_group": "Imm2", "property": "the gap in a hybrid made for molecules, with unscreened exchange at long range", "method": {"name": "a long-range corrected hybrid, starting from the crystal as relaxed in r²SCAN+rVV10", "program": "dft", "settings": {"hybrid": "LC-wPBE"}, "run_in": "LC-ωPBE", "as_run": ["The DFT code calculated the crystal as relaxed in r²SCAN+rVV10, with no atom moved, in LC-ωPBE, which has no exact exchange at short range and 100% at long range, on PBE."], "in_general": "CAM-B3LYP (Yanai et al., 2004) and LC-ωPBE (Vydrov and Scuseria, 2006) lack a crystal's screening. Spin–orbit coupling and zero-point motion are left out. Allowing for those, in our tests CAM-B3LYP's gaps were 1 to 3 eV too wide in semiconductors and main-group oxides, and LC-ωPBE's 4 to 5, reaching 5 and 7 with partly filled d shells. CAM-B3LYP was within about 1 eV in alkali halides and alkaline-earth fluorides. The DFT code gives the levels and the moments. Our own scripts find the band edges, taking levels between the k-mesh's points from a like hybrid of shorter range.", "caveats": ["Spin–orbit coupling, which is left out, may narrow this gap. In our tests on 257 tellurides, pooled over methods from PBE and r²SCAN to hybrids and G₀W₀, it took 0.2 eV off the gap in the median, and up to 0.6."]}, "notes": ["The DFT code calculated the crystal as relaxed in r²SCAN+rVV10, with no atom moved, in LC-ωPBE, which has no exact exchange at short range and 100% at long range, on PBE."], "values": {"band_gap_by_LC-ωPBE_in_eV": 6.6}, "structure": {"cell": {"a": 4.391, "b": 39.104, "c": 7.361}, "sites": [["Ba", "2a", 0, 0, 0], ["Ba", "4d", 0, 0.1134, 0.1506], ["Ba", "4d", 0, 0.1846, 0.6505], ["In", "4d", 0, 0.302, 0.6298], ["In", "4d", 0, 0.4458, 0.0092], ["Te", "4d", 0, 0.0893, 0.6524], ["Te", "4d", 0, 0.2407, 0.0633], ["S", "2b", 0, 0.5, 0.1831], ["S", "4d", 0, 0.3418, 0.8835], ["S", "4d", 0, 0.3474, 0.3977], ["S", "4d", 0, 0.4476, 0.6744]], "relaxed_in": "r²SCAN+rVV10", "starting_structure": "a measured one from the Crystallography Open Database"}, "notes_on_the_results": {"notes": ["Band gap (LC-ωPBE): 6.60 eV, direct, at Γ. The valence bands are as high at the zone-boundary point k = (0, 1, 0), to within 0.01 eV. Spin–orbit coupling, which is left out, may narrow this gap. In our tests on 257 tellurides, pooled over methods from PBE and r²SCAN to hybrids and G₀W₀, it took 0.2 eV off the gap in the median, and up to 0.6. r²SCAN+rVV10's own gap is 1.66 eV, and direct. Here k is in the reciprocal axes of the conventional cell."]}, "run_times": {"this_calculation": ["LC-ωPBE single point (20 atoms, 36 k-points): 3.2 min on 32 vCPUs (AMD EPYC).", "The DFT code, double-range-separated hybrid single point with band energies (20 atoms, 36 k-points, bands at 3 k-points): 5.2 min on 32 vCPUs (AMD EPYC).", "Together these used 4.5 vCPU-hours."]}}